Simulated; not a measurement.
{"formula": "Eu2GeO5", "space_group": "C2/c", "property": "Mössbauer parameters", "of": {"nucleus": "151Eu"}, "method": {"name": "r²SCAN", "program": "dft", "known_error": "In our tests its isomer shifts missed 26 measured ones by 1.3 mm/s on average, of a range of 14."}, "notes": ["The parameters are for atoms at rest. Velocities are for the γ ray of 21.54 keV. The coupling is eQVzz, for the ground level's tabulated quadrupole moment Q of +903 mb (Stone, IAEA, INDC(NDS)-0833, 2021). A site's number counts its element's sites in the structure's order.", "The isomer shift is against EuF₃, from the density at the nucleus by a straight line that is fitted to the measured shifts of 26 sites. It spreads the shifts of Eu(II) about half as widely again as they are measured. For Eu(III) it has held only in oxides and a fluoride. Beside Cl and Br, r²SCAN left that ion partly divalent, and its shift 4 mm/s too low. We haven't compared this nucleus's calculated couplings with measured ones.", "Spin–orbit coupling is left out, which can move the gradients at and beside Eu. In our tests it moved some heavy elements' by next to nothing, and Bi's in Bi₂Se₃ by over half.", "The gradients are those of the magnetic state, whose order, uneven filling of the orbitals or slight distortion can give a site a gradient or an asymmetry that the structure's symmetry forbids.", "A range runs over a site's atoms, which the magnetic state makes differ.", "The line was fitted to shifts from −13.6 to +0.8 mm/s, so one outside that range may be further off.", "The remaining notes are on the crystal's structure and ground state.", "r²SCAN puts Eu's filled 4f levels too high, which narrows the gap of a compound of divalent Eu or closes it, and its volume can be 5% too small. It also binds trivalent Eu too weakly, by about 0.6 eV for each Eu atom beyond its usual error, in our test against measurement.", "Beside the open 4f shell of trivalent Ce, Eu or Yb, the gap in r²SCAN usually opens at the 4f levels, and was 4 to 8 times too narrow in our tests on five oxides.", "r²SCAN can choose the wrong magnetic order, or give one to a crystal that really has none."], "caution": "The crystal's structure or ground state is in some doubt; see the notes after the results.", "values": {"sites": {"Eu1": {"isomer_shift_mm_per_s": {"from": 1.1, "to": 1.3}, "quadrupole_coupling_mm_per_s": null}, "Eu2": {"isomer_shift_mm_per_s": {"from": 1.7, "to": 2.0}, "quadrupole_coupling_mm_per_s": null}}, "mean_isomer_shift_mm_per_s": 1.5}, "structure": {"cell": {"a": 15.013, "b": 6.979, "c": 10.739, "beta": 121.86}, "sites": [["Eu", "8f", 0.0362, 0.244, 0.4666], ["Eu", "8f", 0.1401, 0.1219, 0.8363], ["Ge", "8f", 0.1826, 0.4104, 0.3091], ["O", "8f", 0.0152, 0.0942, 0.8944], ["O", "8f", 0.0848, 0.5002, 0.1382], ["O", "8f", 0.1172, 0.2088, 0.3231], ["O", "8f", 0.199, 0.148, 0.6743], ["O", "8f", 0.2021, 0.4256, 0.9443]], "relaxed_in": "r²SCAN", "starting_structure": "a guess, made by putting other elements into another crystal's structure, and relaxing or resizing it with learned potentials"}, "ground_state": {"method": "r²SCAN", "program": "dft", "energy_above_hull_meV_per_atom": 24, "magnetic_order": "antiferromagnetic"}, "notes_on_the_results": {"notes": ["At Eu1 the calculation gives a quadrupole coupling eQVzz of +17.21 to +18.38 mm/s, from Vzz = +13.7 to +14.6 and η = 0.29 to 0.34, with Vzz in 10²¹ V/m².", "At Eu2 the calculation gives a quadrupole coupling eQVzz of ±17.61 to 18.91 mm/s, from Vzz = ±14.0 to 15.0 and η = 0.83 to 0.99, with Vzz in 10²¹ V/m².", "No quadrupole coupling is given as a value, since the f shell isn't half full, and this calculation can't be relied on for which of its orbitals are filled.", "No hyperfine field is given, since in our tests at Eu and Gd its contact part was 3 to 8 times the whole measured field.", "The remaining notes are on the crystal's structure and ground state.", "The crystal lies 24 meV per atom above another structure of this formula, one built by analogy with a form of Y₂GeO₅, in space group Pnma.", "Another structure of this formula, one from the Materials Project in space group P2_1/c, lies 21 meV per atom below the crystal.", "Its Eu has a moment of about 6 μB, which marks it as trivalent, or nearly so. The real trivalent ion has no moment in its ground state, since its orbital moment, which is left out here, cancels its spin. r²SCAN also puts its one empty majority-spin 4f level at or just above the Fermi level, which closes any real gap or makes it far too narrow.", "In its magnetic order, a distortion strains the crystal by up to 0.5% and shifts atoms by up to 0.05 Å, which is averaged out in the structure that is given."]}, "run_times": {"this_property": ["r²SCAN single point with electric field gradients, with its SCF unconverged (64 atoms, 50 k-points, spin-polarised): 18 min on 16 vCPUs (AMD EPYC).", "r²SCAN single point with electric field gradients (64 atoms, 50 k-points, spin-polarised): 40 min on 32 vCPUs (Intel Xeon).", "Together these used 26 vCPU-hours."]}}